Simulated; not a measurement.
{"formula": "Sb2OSeS", "space_group": "C2/m", "property": "relaxed structure and formation energy", "method": {"name": "r²SCAN+rVV10", "program": "our DFT code", "known_error": "On layered crystals in our tests, it missed measured formation enthalpies by 0.08 eV per atom and volumes by 1.9% on average. Its competing phases and elements may have used any of our builds. Put on one zero, their energies agreed within 0.13 meV per atom in nine of ten, but about one magnetic run in fifty ended in another state."}, "notes": ["A learned potential took the relaxation's first steps, and DFT finished it. No distortion of lower symmetry was looked for, except any that an order of spins or orbitals brings, so the crystal may be unstable against one.", "The values with spin–orbit coupling rest on a further run, with no atom moved. All the others leave it out. In our tests on six compounds, our DFT code and VASP differed by 0.01 eV per atom on average in the coupling's effect on the formation energy.", "The hull is built from a list of measured and predicted phases of these elements, in the same method. Most of those were relaxed by a learned potential and then loosely by DFT, which in a few left the potential's cell as it was.", "A label such as Sb1 counts that element's sites, in the structure's order.", "Our list of phases has no other structure of this formula, so none was compared.", "The gap in r²SCAN+rVV10 is typically 20 to 30% too narrow, by our tests."], "structure": {"cell": {"a": 11.244, "b": 4.07, "c": 10.275, "beta": 103.62}, "sites": [["Sb", "4i", 0.1147, 0, 0.388], ["Sb", "4i", 0.2014, 0, 0.8669], ["O", "4i", 0.2554, 0, 0.0689], ["Se", "4i", 0.4171, 0, 0.808], ["S", "4i", 0.3355, 0, 0.4125]], "relaxed_in": "r²SCAN+rVV10", "before_relaxation": {"source": "a calculated one, made by putting other elements into a structure from the Materials Project or the Crystallography Open Database and relaxing it with the learned potential PET-OMat", "space_group": "C2/m", "cell": {"a": 11.435, "b": 4.133, "c": 10.429, "beta": 101.92}, "sites": [["Sb", "4i", 0.1182, 0, 0.3947], ["Sb", "4i", 0.2021, 0, 0.8687], ["O", "4i", 0.2573, 0, 0.0684], ["Se", "4i", 0.4129, 0, 0.7974], ["S", "4i", 0.3356, 0, 0.4105]]}}, "values": {"formation_energy_eV_per_atom": -0.685, "energy_above_hull_meV_per_atom": 3, "cohesive_energy_eV_per_atom": 3.53, "band_gap_eV": 1.22, "gap_is_direct": true, "least_direct_gap_eV": 1.22, "density_g_per_cm3": 5.39, "volume_Å3_per_atom": 22.85, "magnetic_order": "none", "formation_energy_with_spin_orbit_eV_per_atom": -0.674, "band_gap_with_spin_orbit_eV": 1.18, "least_direct_gap_with_spin_orbit_eV": 1.18, "dimensions_of_bonding": 2, "is_polar": false, "nearest_neighbours_Å": {"Sb–O": 2.02, "Sb–S": 2.44, "Sb–Se": 2.63}, "neighbours": {"Sb1": "3 S (1 at 2.44 and 2 at 2.85 Å) and 2 Se at 2.83 Å [SbS₃Se₂ square pyramid]", "Sb2": "3 O (1 at 2.02 and 2 at 2.16 Å) and 1 Se at 2.63 Å [SbO₃Se, all to one side, with angles of 72, 85, 100 and 141°]", "O": "3 Sb (1 at 2.02 and 2 at 2.16 Å)", "Se": "3 Sb (1 at 2.63 and 2 at 2.83 Å)", "S": "3 Sb (1 at 2.44 and 2 at 2.85 Å)"}, "shortest_distances_of_other_pairs_Å": {"Sb–Sb": 3.38}, "lowest_mixture_of_other_formulas": [{"formula": "Sb2OS2", "space_group": "P-1", "share_of_atoms": 0.5, "formation_energy_eV_per_atom": -0.7, "structure_is_from": "the Materials Project"}, {"formula": "Sb2Se3", "space_group": "Pnma", "share_of_atoms": 0.333, "formation_energy_eV_per_atom": -0.289, "structure_is_from": "the Materials Project"}, {"formula": "Sb2O3", "space_group": "Pccn", "share_of_atoms": 0.167, "formation_energy_eV_per_atom": -1.449, "structure_is_from": "the Materials Project"}], "energy_above_that_mixture_meV_per_atom": 3}, "notes_on_the_results": {"notes": ["Through its 2 Se and 3 S, Sb1 shares edges with 4 Sb, and corners with 2 Sb (Sb–Se–Sb 101°). Through its 3 O and 1 Se, Sb2 shares edges with 2 Sb, and corners with 4 Sb (Sb–O/Se–Sb 101 to 141°).", "The strongest bonds, judged by their lengths, form layers, and the shortest contact between those is O–Se at 3.60 Å.", "The formation energy is relative to rhombohedral Sb, O₂ molecules, trigonal Se and orthorhombic S₈.", "The Sb₂O₃ in the mixture lies 4 meV per atom below its usual form, which is in space group Fd-3m (COD 9007609).", "No moments survive from a start with parallel spins.", "The band gap is direct, at the zone-boundary point k = (1, 0, −0.5). The valence bands are as high at a point near k = (0.96, 0, −0.12), to within 0.01 eV. Here k is in the reciprocal axes of the conventional cell."]}, "run_times": {"relaxation_and_ground_state": ["The learned potential PET-MAD, first guess at the structure, which DFT may not use (10 atoms): 12 s on 4 vCPUs (AMD EPYC).", "Our DFT code, r²SCAN+rVV10 single point, 2 runs (10 atoms): 11 s (48 k-points, spin-polarised) and 12 s (30 k-points) on 4 vCPUs.", "Our DFT code, r²SCAN+rVV10 relaxation (10 atoms, 48 k-points, 11 steps): 24 s on 4 vCPUs (Intel Xeon 6975P-C).", "Our DFT code, r²SCAN+rVV10 relaxation (10 atoms, 180 k-points, 5 steps): 15 s on 16 vCPUs (AMD EPYC).", "Our DFT code, r²SCAN+rVV10 single point with band energies (10 atoms, 48 k-points, bands at 90 k-points): 9 s on 16 vCPUs (AMD EPYC).", "Our DFT code, r²SCAN+rVV10 single point with band energies, 2 runs (10 atoms, 48 k-points): 11 s (bands at 11 k-points) and 12 s (bands at 12 k-points) on 4 vCPUs (AMD EPYC).", "Our DFT code, r²SCAN+rVV10+SOC single point with band energies (10 atoms, 30 k-points, bands at 10 k-points): 13 s on 16 vCPUs (AMD EPYC).", "Together these used 15 vCPU-minutes."]}}